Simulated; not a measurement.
{"material": "amorphous Sb₂₂Ge₁₄Se₆₄", "nominal_atomic_percent": {"Ge": 14.0, "Sb": 22.0, "Se": 64.0}, "how_its_cells_were_made": "A learned potential (a NEP) cooled 6 melts of about 100 atoms (starting temperature 1200 K) at 0.7 K/ps, under 0.3 GPa, and another, PET-MAD, annealed them. VASP, in r²SCAN+rVV10 without spin, then relaxed each glass's atoms and volume at 0 K. The melts were cooled under a load, which was chosen to bring six trial glasses near their measured densities. So fast a quench leaves more disorder than a real glass has, and the composition may really crystallise or unmix.", "cell": "Number 2 of 6. One cell's values scatter about the glass's.", "atoms_in_the_cell": {"Ge": 14, "Sb": 22, "Se": 64}, "structure": {"method": "A learned potential's quench, last relaxed in r²SCAN+rVV10 by our DFT code.", "cubic_cell_side_angstrom": 14.59, "positions_angstrom": {"Ge": [[1.84, 9.94, 6.4], [0.5, 3.49, 5.88], [12.59, 0.36, 0.89], [6.3, 10.03, 11.63], [5.16, 13.87, 3.13], [2.96, 13.94, 0.01], [6.78, 4.54, 13.52], [9.89, 4.84, 0.94], [0.71, 8.74, 0.37], [14.35, 11.84, 8.88], [9.74, 10.81, 11.79], [9.56, 9.06, 4.66], [8.32, 4.19, 6.91], [3.53, 3.0, 13.27]], "Sb": [[6.29, 1.24, 6.71], [2.69, 2.68, 9.78], [13.0, 9.88, 6.33], [12.01, 6.24, 11.9], [3.02, 10.02, 11.07], [11.37, 2.43, 12.32], [12.92, 4.17, 8.78], [7.61, 12.53, 7.08], [6.89, 14.45, 0.46], [9.38, 14.15, 10.43], [3.21, 7.84, 3.24], [3.62, 11.16, 3.95], [12.07, 11.83, 3.47], [2.29, 4.06, 3.11], [9.93, 2.99, 3.86], [12.45, 10.94, 14.19], [13.94, 0.5, 4.09], [0.04, 0.54, 9.09], [6.41, 3.93, 10.02], [10.11, 6.75, 8.54], [7.29, 7.05, 3.14], [3.13, 6.86, 12.72]], "Se": [[7.72, 11.65, 12.7], [4.67, 1.95, 11.44], [2.86, 13.73, 2.38], [10.58, 4.85, 6.72], [10.73, 9.2, 13.22], [1.14, 11.4, 4.65], [1.65, 12.11, 13.67], [9.13, 2.61, 1.37], [1.89, 4.52, 12.51], [5.44, 8.6, 2.13], [1.9, 1.44, 14.1], [4.58, 13.18, 5.32], [7.74, 8.24, 10.96], [9.1, 9.78, 9.74], [0.65, 8.22, 12.69], [0.08, 13.11, 10.82], [11.49, 7.93, 5.64], [6.08, 14.03, 8.59], [5.85, 1.38, 2.35], [4.97, 13.68, 13.47], [0.36, 8.14, 6.44], [4.89, 4.05, 0.33], [9.9, 11.32, 5.13], [7.22, 5.86, 8.17], [12.71, 10.15, 8.94], [2.4, 2.32, 5.08], [7.97, 14.42, 5.32], [9.24, 8.64, 2.35], [11.29, 1.29, 9.96], [8.14, 6.2, 0.04], [4.64, 9.57, 13.21], [11.18, 12.64, 11.69], [12.79, 6.75, 9.05], [13.41, 3.96, 11.43], [0.81, 4.58, 7.98], [13.13, 9.08, 1.32], [4.39, 4.02, 8.37], [0.1, 5.02, 4.13], [1.77, 6.79, 1.24], [4.0, 5.63, 4.31], [9.91, 12.91, 8.27], [2.51, 0.53, 8.32], [11.91, 4.92, 14.33], [13.71, 13.5, 7.32], [6.6, 12.37, 2.06], [7.48, 3.66, 4.76], [13.23, 2.07, 6.16], [4.1, 9.45, 5.98], [13.1, 2.22, 2.27], [9.83, 5.34, 10.77], [2.2, 10.57, 0.83], [8.22, 2.21, 8.18], [10.25, 14.26, 0.95], [13.89, 13.13, 1.63], [7.63, 8.12, 5.58], [10.48, 5.43, 3.18], [11.56, 14.1, 4.5], [13.13, 0.69, 13.22], [5.8, 5.89, 11.8], [3.1, 7.54, 10.2], [5.14, 10.94, 9.81], [10.46, 11.92, 1.23], [2.01, 11.21, 8.39], [7.91, 2.65, 12.88]]}}, "density": {"method": "The volume that VASP's r²SCAN+rVV10 gave after the learned potential's quench.", "known_error": "It was about 4% under the measured density in 32 chalcogenide glasses and films.", "g_per_cm3": 4.68}, "thermal_conductivity": {"method": "Calculated by the harmonic theory of Allen and Feldman, in r²SCAN+rVV10 without spin, by our plane-wave PAW DFT code. That relaxed the cell's atoms again at its volume, to 0.003 eV/Å, and found its force constants by perturbation theory, at 300 eV and Γ. They were interpolated to 4×4×4 wavevectors, with the long-ranged forces of the Born charges. A mode's diffusivity sums its couplings to the others by the heat flux, and we gave that sum's delta function a Gaussian's standard deviation of 0.37 meV, which is four spacings of the lower half of the modes. The modes have Bose–Einstein statistics, and the structure is frozen at every temperature. Anharmonicity, the long free paths of sound waves, any electrons' heat and a film's interfaces are left out.", "known_error": "It usually reads low, and it failed its check on changes. For about 35 chalcogenide glasses and films at room temperature, it gave a median of about 0.75 of the measured value, and 0.6 to 1.15 for eight in ten. Most bulk selenides read about 0.7, as did Ge₂Sb₂Te₅, the best-measured film, while one laboratory's films and two Te-rich glasses mostly read high. It followed the changes among bulk Ge–Ga–Se glasses, but among like tellurides it did worse than assuming none. Other temperatures are unchecked, and many such glasses soften or crystallise below 600 K.", "at_300_k_w_per_m_k": 0.146, "along_x_y_and_z_at_300_k_w_per_m_k": [0.144, 0.143, 0.15], "by_temperature_w_per_m_k": {"100 K": 0.132, "150 K": 0.14, "200 K": 0.143, "250 K": 0.145, "300 K": 0.146, "400 K": 0.147, "500 K": 0.147, "600 K": 0.147}}, "dielectric_response": {"method": "Perturbation theory in r²SCAN+rVV10 by our DFT code, on one shifted k-point, with the ions' part from the harmonic modes at Γ. One soft mode can dominate that part in a cell.", "known_error": "These weren't checked against measurements, and defect levels in a quenched cell's gap can inflate them. In 99 chalcogenide cells the electronic constant was a median 6% above that of a method in VASP, and the static one 9%.", "electronic_dielectric_constant": 7.83, "static_dielectric_constant": 14.6, "mean_born_charges_e": {"Ge": 2.51, "Sb": 2.93, "Se": -1.56}}, "run_times": ["r²SCAN+rVV10 relaxation, perturbation theory with a field and Allen–Feldman sums in our DFT code (100 atoms): 785 s on 16 vCPUs (AMD EPYC)."]}